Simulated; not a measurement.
{"formula": "LaCoSeO6", "space_group": "P312", "property": "phonon spectrum", "method": {"name": "harmonic phonons by finite displacements in r²SCAN+U", "program": "The DFT code for the forces and phonopy 4.13 for the interpolation, with our own scripts for the force constants and sums", "known_error": "In our tests of r²SCAN on insulators without moments, the highest optical frequency at Γ, without any longitudinal shift, was typically 1.3% from the measured one (91 crystals) and the entropy at 298 K 1.2% (62), with nine in ten within about 6 and 4%, but one soft polar mode was 30% too low."}, "notes": ["The force constants are from frozen waves at 4 distinct wavevectors, on a superlattice that is at least 9 Å across.", "The LO–TO splitting is from Born charges and ε∞ found by perturbation theory with r²SCAN+U.", "The optical frequencies at Γ are without the shift of the longitudinal modes.", "On a superlattice under 10 Å across the displacements may be off by 5% or more, since it has few of the long waves on which they rest.", "The sums over the modes are given whether or not the crystal survives to each temperature, and leave out anharmonicity and thermal expansion.", "An instability between the calculated wavevectors could be missed, as could a weak one to a uniform strain.", "The Debye temperature is that of a Debye spectrum with the same mean frequency, and can lie far from the usual one, which rests on the sound waves.", "The dispersion's lines are in the reciprocal axes of the conventional cell, and run from Γ up to the wave that doubles the primitive cell. A point with * is interpolated, which is least sure for the lowest branches, and can make a real mode imaginary. At ζ = 0 the longitudinal modes have their shift for that direction. On a superlattice under 10 Å across, a low mode with * can be off by half or more, as one was in our test of HfVGe.", "The remaining notes are on the crystal's structure and ground state.", "In a compound of low-spin Fe, Co or Ni without moments, the gap in r²SCAN+U can be too wide as well as too narrow."], "structure": {"cell": {"a": 4.898, "c": 5.225}, "sites": [["La", "1a", 0, 0, 0], ["Co", "1d", "1/3", "2/3", 0.5], ["Se", "1f", "2/3", "1/3", 0.5], ["O", "6l", 0.383, 0.0144, 0.6968]], "relaxed_in": "r²SCAN+U (U = 2.3 eV on Co)", "starting_structure": "a guess, made by putting other elements into another crystal's structure, and relaxing or resizing it with learned potentials"}, "values": {"has_imaginary_modes": false, "highest_frequency_cm-1": 743, "optical_frequencies_at_gamma_cm-1": [120, 120, 148, 262, 262, 266, 318, 376, 376, 379, 416, 416, 502, 502, 535, 535, 575, 575, 576, 618, 627, 697, 697, 738], "highest_longitudinal_frequency_at_gamma_cm-1": 743, "frequencies_at_zone_boundary_cm-1": {"L": [50, 103, 109, 126, 158, 189, 232, 280, 288, 297, 333, 340, 366, 435, 439, 512, 527, 538, 575, 586, 597, 600, 613, 628, 694, 710, 731], "M": [60, 84, 123, 130, 153, 181, 229, 292, 296, 308, 333, 335, 361, 431, 431, 513, 527, 528, 574, 589, 591, 608, 616, 669, 690, 706, 723], "A": [86, 86, 94, 94, 148, 204, 247, 247, 288, 322, 365, 385, 385, 412, 412, 508, 508, 540, 540, 588, 588, 594, 616, 684, 684, 737, 743]}, "dispersion_cm-1": {"(ζ, 0, 0)": {"ζ = 0": [0, 0, 0, 120, 148, 154, 262, 264, 266, 318, 376, 379, 381, 416, 423, 502, 535, 535, 568, 575, 576, 618, 627, 669, 697, 704, 738], "ζ = 1/4*": [39, 79, 115, 116, 143, 172, 231, 265, 280, 318, 347, 375, 379, 418, 424, 509, 530, 531, 571, 576, 587, 617, 619, 669, 693, 705, 731], "ζ = 1/2": [60, 84, 123, 130, 153, 181, 229, 292, 296, 308, 333, 335, 361, 431, 431, 513, 527, 528, 574, 589, 591, 608, 616, 669, 690, 706, 723]}, "(ζ, ζ, 0)": {"ζ = 0": [0, 0, 0, 120, 148, 154, 262, 264, 266, 318, 376, 379, 381, 416, 423, 502, 535, 535, 568, 575, 576, 618, 627, 669, 697, 704, 738], "ζ = 1/3*": [82, 103, 130, 136, 149, 185, 239, 251, 284, 309, 332, 351, 393, 408, 439, 505, 526, 529, 553, 588, 605, 610, 626, 656, 701, 706, 716], "ζ = 1/2": [60, 84, 123, 130, 153, 181, 229, 292, 296, 308, 333, 335, 361, 431, 431, 513, 527, 528, 574, 589, 591, 608, 616, 669, 690, 706, 723]}, "(0, 0, ζ)": {"ζ = 0": [0, 0, 0, 120, 120, 197, 262, 262, 289, 332, 376, 376, 379, 416, 416, 502, 502, 535, 535, 575, 575, 592, 618, 697, 697, 738, 743], "ζ = 1/4*": [51, 52, 97, 110, 115, 203, 254, 256, 289, 326, 373, 379, 382, 413, 415, 503, 509, 534, 541, 580, 582, 593, 617, 690, 692, 737, 743], "ζ = 1/2": [86, 86, 94, 94, 148, 204, 247, 247, 288, 322, 365, 385, 385, 412, 412, 508, 508, 540, 540, 588, 588, 594, 616, 684, 684, 737, 743]}}, "density_of_states": {"bin_width_cm-1": 40, "percent_of_modes": [0, 3, 7, 8, 3, 4, 5, 5, 7, 5, 7, 1, 4, 9, 10, 8, 2, 8, 4]}, "mean_frequency_cm-1": 410, "mean_frequency_by_element_cm-1": {"La": 122, "Co": 351, "Se": 329, "O": 482}, "debye_temperature_of_the_mean_frequency_K": 787, "widest_gap_cm-1": 51, "branch_groups": [{"branches": 15, "range_cm-1": [0, 450], "kinetic_energy_percent": {"O": 48, "La": 20, "Se": 17, "Co": 15}}, {"branches": 12, "range_cm-1": [501, 743], "kinetic_energy_percent": {"O": 90}}], "zero_point_energy_meV_per_atom": 76.3, "vibrational_free_energy_meV_per_atom": {"50 K": 76, "100 K": 75, "200 K": 67, "298 K": 53, "600 K": -23, "1000 K": -179}, "vibrational_entropy_J_per_K_mol_atoms": {"50 K": 1.1, "100 K": 4.0, "200 K": 10.5, "298 K": 16.7, "600 K": 31.1, "1000 K": 43.1}, "isochoric_heat_capacity_J_per_K_mol_atoms": {"50 K": 2.5, "100 K": 6.2, "200 K": 13.2, "298 K": 17.7, "600 K": 22.7, "1000 K": 24.1}, "isochoric_specific_heat_at_298_K_J_per_g_K": 0.428, "mean_on_site_force_constant_N_per_m": {"La": 158, "Co": 521, "Se": 637, "O": 249}, "rms_displacement_along_one_axis_at_298_K_Å": {"La": 0.076, "Co": 0.06, "Se": 0.058, "O": 0.081}, "rms_displacement_along_one_axis_at_0_K_Å": {"La": 0.034, "Co": 0.034, "Se": 0.031, "O": 0.054}, "rms_displacement_by_axis_at_298_K_Å": {"La": {"c": 0.062, "perpendicular to c": 0.082}, "Co": {"c": 0.067, "perpendicular to c": 0.056}, "Se": {"c": 0.063, "perpendicular to c": 0.056}, "O": {"c": 0.085, "perpendicular to c": 0.079}}}, "ground_state": {"method": "r²SCAN+U", "program": "dft", "energy_above_hull_meV_per_atom": 38, "magnetic_order": "none"}, "notes_on_the_results": {"notes": ["The zone's boundary is listed only where a wave doubles the cell. The softest mode there has 55% of its kinetic energy on La, 23% on O and 13% on Se, and moves the atoms mostly perpendicular to c."]}, "run_times": {"this_property": ["r²SCAN+U single point, 13 runs (9 atoms, 192 k-points): 18 to 27 s each on 4 vCPUs (AMD EPYC), summing to 5.6 min.", "r²SCAN+U single point, 34 runs (18 atoms, 96 k-points): 8 to 23 s each on 16 vCPUs (AMD EPYC), summing to 7.4 min.", "r²SCAN+U DFPT permittivity and Born charges with their ground state (9 atoms, 150 k-points, further k-points of its own for the field's response): 14 s on 16 vCPUs (AMD EPYC).", "phonopy, phonon spectrum and thermal properties from given force constants (9 atoms): 4 s on 4 vCPUs (AMD EPYC).", "phonopy, phonon density of states from given force constants (9 atoms): 2 s on 4 vCPUs (AMD EPYC).", "phonopy, phonon dispersion from given force constants (9 atoms): 2 s on 4 vCPUs (AMD EPYC).", "Together these used 2.4 vCPU-hours."]}}